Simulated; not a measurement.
{"formula": "Li2Ce2O2TeSe", "space_group": "P4mm", "property": "magnetic ground state among collinear orders", "method": {"name": "r²SCAN", "program": "dft", "known_error": "On compounds of Ce, Yb and the actinides in our tests, it told rightly whether a magnet has a net moment or is an antiferromagnet in 29 of 41, and gave moments to 30 of 43 that have no magnetic order. Its competing phases and elements may have used any of our builds. Put on one zero, their energies agreed within 0.13 meV per atom in nine of ten, but about one magnetic run in fifty ended in another state."}, "notes": ["The moments are spins alone, and a site's is that within a sphere whose radius is about 0.4 of its atom's shortest bond.", "A label such as Ce1 counts that element's sites, in the structure's order.", "r²SCAN leaves the 4f electron of trivalent Ce at the Fermi level, which can make an insulator a metal. A partly filled 4f shell has several states in r²SCAN, and a calculation can end in one that is up to 0.1 eV per atom above the lowest.", "Beside the open 4f shell of trivalent Ce, Eu or Yb, the gap in r²SCAN usually opens at the 4f levels, and was 4 to 8 times too narrow in our tests on five oxides.", "The moment on Ce is the spin alone, without the orbital moment, which opposes the spin and is usually larger."], "caution": "Some of these results are doubtful; see the notes after them.", "structure": {"cell": {"a": 4.121, "c": 9.349}, "sites": [["Li", "2c", 0.5, 0, 0], ["Ce", "1a", 0, 0, 0.3532], ["Ce", "1b", 0.5, 0.5, 0.6031], ["O", "2c", 0.5, 0, 0.4774], ["Te", "1a", 0, 0, 0.8078], ["Se", "1b", 0.5, 0.5, 0.1633]], "relaxed_in": "r²SCAN", "starting_structure": "a calculated one from the Open Quantum Materials Database"}, "values": {"magnetic_order": "ferromagnetic", "kind_of_order_is_decided_in_this_method": false, "net_moment_μB_per_formula_unit": 2.0, "magnetisation_T": 0.15, "site_moments_μB": {"Ce1": 0.93, "Ce2": 0.93}, "with_spin_orbit": {"sizes_of_spin_moments_μB": {"Ce": 0.92}, "net_spin_moment_μB_per_formula_unit": 1.98}, "without_it_on_the_same_k_points": {"sizes_of_spin_moments_μB": {"Ce": 0.93}, "net_spin_moment_μB_per_formula_unit": 2.0}, "list_of_orders_from_another_structure_or_filling": [{"order": "spins opposed in half of the Ce1–Ce2 pairs at 3.74 Å, half of the Ce1–Ce1 pairs at 4.11 Å and half of the Ce1–Ce2 pairs at 7.60 Å", "energy_meV_per_magnetic_atom": -90}, {"order": "spins opposed in none of the Ce1–Ce2 pairs at 3.74 Å, none of the Ce1–Ce1 pairs at 4.11 Å and all of the Ce1–Ce2 pairs at 7.60 Å", "energy_meV_per_magnetic_atom": -6.1}, {"order": "spins opposed in half of the Ce1–Ce2 pairs at 3.74 Å, all of the Ce1–Ce1 pairs at 4.11 Å and half of the Ce1–Ce2 pairs at 7.60 Å", "energy_meV_per_magnetic_atom": -3.8}, {"order": "parallel spins", "energy_meV_per_magnetic_atom": 0}, {"order": "spins opposed in all of the Ce1–Ce2 pairs at 3.74 Å, none of the Ce1–Ce1 pairs at 4.11 Å and all of the Ce1–Ce2 pairs at 7.60 Å", "energy_meV_per_magnetic_atom": 0.4}]}, "ground_state": {"method": "r²SCAN", "program": "dft", "energy_above_hull_meV_per_atom": 11}, "notes_on_the_results": {"notes": ["The values with spin–orbit coupling rest on a further run, with no atom moved and the spins started along c. All the others leave it out. A first run with the coupling lost most or all of the spin moments, or their order, so the values with it are from a repeat, which started from larger moments and ended lower in energy. A small change in Ce's spin doesn't show that the coupling matters little.", "By their coarse meshes of k-points, the list's energies can be several meV off.", "The magnetic order is undecided, since an order that lay near or below parallel spins in rougher runs has no final run on this structure. The values are for the lowest that has one.", "This is the lowest state found from nine collinear starts. The list's distances and energies, per Ce, are from rougher runs with fewer k-points, on the structure to which parallel spins first relaxed. With the two compared states relaxed and with the full k-points, the best other state (spins opposed in half of the Ce1–Ce2 pairs at 3.74 Å, none of Ce1–Ce1 at 4.11 Å and half of Ce1–Ce2 at 7.60 Å) lies 2.5 meV per Ce higher. The list leaves out further states, from +3.6 up.", "Parallel spins gain 95 meV per Ce by a distortion that changes the crystal's symmetry, to which an opposed order led. Much of that gain may come from another filling of the f orbitals, and not from the atoms' moves.", "A distortion to a lower symmetry shifts atoms by up to 0.03 Å, which is averaged out in the structure that is given. Before that averaging, Ce1 has 4 O (1 at 2.34, 2 at 2.37 and 1 at 2.38 Å); Ce2 has 4 O (1 at 2.34, 2 at 2.38 and 1 at 2.39 Å).", "Another order, which lay 6.1 meV per Ce below parallel spins in the rougher runs, has no final run on this state's structure. So their lead may be smaller.", "The list is from before parallel spins gained 95 meV per Ce, so its differences hold much of that gain, and aren't couplings of the spins."]}}